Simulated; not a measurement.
{"formula": "C13H8N2OTe", "space_group": "C2", "property": "electric field gradients and quadrupole couplings", "method": {"name": "r²SCAN+rVV10", "program": "dft", "known_error": "In our tests on 74 crystals, 83 quadrupole couplings of various elements lay typically 10% from the measured ones, and within 25% four times in five, though small ones can be far off."}, "notes": ["The gradients are for atoms at rest. Vzz is the tensor's principal value of largest size. A coupling is the size of eQVzz/h, for the isotope's tabulated quadrupole moment Q (Stone, IAEA, INDC(NDS)-0833, 2021). A site's number counts its element's sites in the structure's order.", "Spin–orbit coupling is left out, which can move the gradients at and beside Te. In our tests it moved some heavy elements' by next to nothing, and Bi's in Bi₂Se₃ by over half.", "Our tests had no ²H, and no ¹⁴N in a molecule. Where water or a CH₃, NH₃ or NH₄ group turns, a measured coupling is an average, and can be far smaller."], "caution": "The crystal's structure or ground state is in some doubt; see the notes after the results.", "values": {"sites": {"C1": {"Vzz_1e21_V_per_m2": 2.56, "asymmetry": 0.44}, "C2": {"Vzz_1e21_V_per_m2": 2.9, "asymmetry": 0.23}, "C3": {"Vzz_1e21_V_per_m2": 2.47, "asymmetry": 0.48}, "C4": {"Vzz_1e21_V_per_m2": 2.67, "asymmetry": 0.48}, "C5": {"Vzz_1e21_V_per_m2": 3.19, "asymmetry": 0.03}, "C6": {"Vzz_1e21_V_per_m2": 3.38, "asymmetry": 0.12}, "C7": {"Vzz_1e21_V_per_m2": 3.16, "asymmetry": 0.35}, "C8": {"Vzz_1e21_V_per_m2": 2.4, "asymmetry": 0.37}, "C9": {"Vzz_1e21_V_per_m2": 3.0, "asymmetry": 0.15}, "C10": {"Vzz_1e21_V_per_m2": 3.46, "asymmetry": 0.12}, "C11": {"Vzz_1e21_V_per_m2": 2.42, "asymmetry": 0.44}, "C12": {"Vzz_1e21_V_per_m2": 3.49, "asymmetry": 0.08}, "C13": {"Vzz_1e21_V_per_m2": 4.54, "asymmetry": 0.13}, "H1": {"Vzz_1e21_V_per_m2": 2.92, "asymmetry": 0.07, "isotope": "2H", "quadrupole_coupling_size_MHz": 0.202, "highest_NQR_line_MHz": 0.155}, "H2": {"Vzz_1e21_V_per_m2": 2.88, "asymmetry": 0.06, "isotope": "2H", "quadrupole_coupling_size_MHz": 0.199, "highest_NQR_line_MHz": 0.152}, "H3": {"Vzz_1e21_V_per_m2": 2.89, "asymmetry": 0.05, "isotope": "2H", "quadrupole_coupling_size_MHz": 0.2, "highest_NQR_line_MHz": 0.152}, "H4": {"Vzz_1e21_V_per_m2": 2.87, "asymmetry": 0.04, "isotope": "2H", "quadrupole_coupling_size_MHz": 0.198, "highest_NQR_line_MHz": 0.151}, "H5": {"Vzz_1e21_V_per_m2": 2.91, "asymmetry": 0.05, "isotope": "2H", "quadrupole_coupling_size_MHz": 0.201, "highest_NQR_line_MHz": 0.153}, "H6": {"Vzz_1e21_V_per_m2": 2.85, "asymmetry": 0.04, "isotope": "2H", "quadrupole_coupling_size_MHz": 0.197, "highest_NQR_line_MHz": 0.15}, "H7": {"Vzz_1e21_V_per_m2": 2.86, "asymmetry": 0.06, "isotope": "2H", "quadrupole_coupling_size_MHz": 0.198, "highest_NQR_line_MHz": 0.151}, "H8": {"Vzz_1e21_V_per_m2": 2.85, "asymmetry": 0.05, "isotope": "2H", "quadrupole_coupling_size_MHz": 0.197, "highest_NQR_line_MHz": 0.15}, "O": {"Vzz_1e21_V_per_m2": -17.9, "asymmetry": 0.24, "isotope": "17O", "quadrupole_coupling_size_MHz": 11.1, "highest_NQR_line_MHz": 3.28}, "N1": {"Vzz_1e21_V_per_m2": -6.13, "asymmetry": 0.45, "Vzz_axis": "at 50° to its shortest bond (to C)", "isotope": "14N", "quadrupole_coupling_size_MHz": 3.03, "highest_NQR_line_MHz": 2.61}, "N2": {"Vzz_1e21_V_per_m2": -5.38, "asymmetry": 0.46, "Vzz_axis": "at 52° to its shortest bond (to C)", "isotope": "14N", "quadrupole_coupling_size_MHz": 2.66, "highest_NQR_line_MHz": 2.3}, "Te": {"Vzz_1e21_V_per_m2": 67.3, "asymmetry": 0.71}}}, "structure": {"cell": {"a": 10.469, "b": 7.624, "c": 13.897, "beta": 95.77}, "sites": [["C", "4c", 0.0331, 0, 0.1706], ["C", "4c", 0.0349, 0.3736, 0.1763], ["C", "4c", 0.0645, 0.2862, 0.8828], ["C", "4c", 0.0671, 0.0938, 0.8845], ["C", "4c", 0.1198, 0.7643, 0.4061], ["C", "4c", 0.1189, 0.6074, 0.3551], ["C", "4c", 0.1279, 0.0897, 0.2235], ["C", "4c", 0.1285, 0.2774, 0.2288], ["C", "4c", 0.1502, 0.279, 0.5918], ["C", "4c", 0.1505, 0.1216, 0.6417], ["C", "4c", 0.2339, 0.5339, 0.3309], ["C", "4c", 0.2349, 0.8506, 0.4327], ["C", "4c", 0.2418, 0.3587, 0.2845], ["H", "4c", 0.0315, 0.8579, 0.1699], ["H", "4c", 0.036, 0.5157, 0.1762], ["H", "4c", 0.0293, 0.819, 0.4228], ["H", "4c", 0.028, 0.543, 0.3353], ["H", "4c", 0.0604, 0.3466, 0.5721], ["H", "4c", 0.0618, 0.064, 0.6605], ["H", "4c", 0.2064, 0.0206, 0.2637], ["H", "4c", 0.2353, 0.9743, 0.4713], ["O", "4c", 0.1565, 0.7772, 0.7068], ["N", "4c", 0.1554, 0.3699, 0.9371], ["N", "4c", 0.1619, 0.0195, 0.9392], ["Te", "4c", 0.2232, 0.7013, 0.9911]], "relaxed_in": "r²SCAN+rVV10", "starting_structure": "a measured one from the Crystallography Open Database"}, "ground_state": {"method": "r²SCAN+rVV10", "program": "dft", "energy_above_hull_meV_per_atom": 287, "magnetic_order": "none"}, "notes_on_the_results": {"notes": ["By Löwdin's projections, N1's p orbital along the axis of Vzz holds 1.53 electrons, and the two across it 1.24 each on average; N2's p orbital along the axis of Vzz holds 1.51 electrons, and the two across it 1.26 each on average. These counts move charge from anions to cations, so they compare only between sites with like neighbours, and to about 0.03 electron. In our tests such counts followed large changes of a gradient, but not always those of about 10%.", "The remaining notes are on the crystal's structure and ground state.", "Its volume ends 5% smaller than in the measured structure from which it began. The calculation leaves out thermal and zero-point expansion.", "In our tests on crystals of molecules, so narrow a gap in r²SCAN+rVV10 was typically 25 to 40% narrower than HSE06's, which may itself be too narrow."]}, "run_times": {"this_property": ["r²SCAN+rVV10 single point with electric field gradients (50 atoms, 75 k-points): 25 s on 16 vCPUs (AMD EPYC).", "r²SCAN+rVV10 single point (50 atoms, 75 k-points): 39 s on 16 vCPUs (AMD EPYC).", "Together these used 17 vCPU-minutes."]}}